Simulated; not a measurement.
{"formula": "NbRh3Zn2", "space_group": "Cmmm", "property": "electric field gradients and quadrupole couplings", "method": {"name": "r²SCAN", "program": "dft", "known_error": "In our tests on 74 crystals, 83 quadrupole couplings of various elements lay typically 10% from the measured ones, and within 25% four times in five, though small ones can be far off."}, "notes": ["The gradients are for atoms at rest. Vzz is the tensor's principal value of largest size. A coupling is the size of eQVzz/h, for the isotope's tabulated quadrupole moment Q (Stone, IAEA, INDC(NDS)-0833, 2021). A site's number counts its element's sites in the structure's order."], "caution": "Some of these results are doubtful; see the notes after them.", "values": {"sites": {"Nb": {"Vzz_1e21_V_per_m2": 2.19, "asymmetry": 0.35, "Vzz_axis": "along c", "isotope": "93Nb", "quadrupole_coupling_size_MHz": 17.0, "highest_NQR_line_MHz": 2.8}, "Rh1": {"Vzz_1e21_V_per_m2": 6.25, "asymmetry": 0.15}, "Rh2": {"Vzz_1e21_V_per_m2": 4.38, "asymmetry": 0.87}, "Zn1": {"Vzz_1e21_V_per_m2": 1.43, "asymmetry": 0.57, "isotope": "67Zn", "quadrupole_coupling_size_MHz": 4.23, "highest_NQR_line_MHz": 1.2}, "Zn2": {"Vzz_1e21_V_per_m2": 1.45, "asymmetry": 0.41, "isotope": "67Zn", "quadrupole_coupling_size_MHz": 4.28, "highest_NQR_line_MHz": 1.24}, "Zn3": {"Vzz_1e21_V_per_m2": 1.29, "asymmetry": 0.94, "isotope": "67Zn", "quadrupole_coupling_size_MHz": 3.8, "highest_NQR_line_MHz": 1.02}}}, "structure": {"cell": {"a": 4.347, "b": 13.03, "c": 6.023}, "sites": [["Nb", "4i", 0, 0.1575, 0], ["Rh", "4k", 0, 0, 0.2609], ["Rh", "8n", 0, 0.3318, 0.2488], ["Zn", "2b", 0.5, 0, 0], ["Zn", "2c", 0.5, 0, 0.5], ["Zn", "4j", 0, 0.1697, 0.5]], "relaxed_in": "r²SCAN", "starting_structure": "a calculated one from the Alexandria database"}, "ground_state": {"method": "r²SCAN", "program": "dft", "energy_above_hull_meV_per_atom": 15, "magnetic_order": "none"}, "notes_on_the_results": {"notes": ["By Löwdin's projections, Nb's d orbitals hold 4.15 electrons, and dxy + dx²−y² − (dxz + dyz)/2 − dz² is +0.08, with z along the axis of Vzz. These counts move charge from anions to cations, so they compare only between sites with like neighbours, and to about 0.03 electron. A positive imbalance makes Vzz more positive, but uneven p orbitals, which aren't counted, often outweigh it.", "At Rh1, Rh2, Zn1, Zn2 and Zn3, a coarser mesh of k-points may change the gradient by up to a quarter, or by 0.04 × 10²¹ V/m² where it is small.", "Where the asymmetry is near 1, Vzz's sign and axis say little."]}, "run_times": {"this_property": ["r²SCAN single point with electric field gradients, 2 runs (12 atoms): 6 s (540 k-points) and 32 s (1,050 k-points) on 16 vCPUs.", "r²SCAN single point (12 atoms, 540 k-points): 24 s on 16 vCPUs (Intel Xeon).", "Together these used 17 vCPU-minutes."]}}